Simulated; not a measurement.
{"formula": "RbBaMoF6", "space_group": "P-31c", "property": "band gap", "method": {"name": "HSE06, without phonons or spin–orbit coupling", "program": "dft", "known_error": "In our one test on a magnet of a 4d or 5d metal HSE06's gap was about 2 eV wider than the measured one, and in 44 magnetic insulators of 3d metals it missed by 0.7 eV on average."}, "notes": ["The least direct gap is taken within one spin.", "Excitations within a partly filled d shell can absorb light far below this gap.", "An atomic sphere holds only a third to three quarters of a 4d or 5d ion's spin.", "The remaining notes are on the crystal's structure and ground state.", "The gap in r²SCAN+U may be too narrow, but a U on Mo or W can also open a gap in a crystal that is really a metal.", "r²SCAN+U can choose the wrong magnetic order, or give one to a crystal that really has none."], "caution": "The crystal's structure or ground state is in some doubt; see the notes after the results.", "structure": {"cell": {"a": 6.604, "c": 9.067}, "sites": [["Rb", "2b", 0, 0, 0], ["Ba", "2c", "1/3", "2/3", 0.25], ["Mo", "2d", "2/3", "1/3", 0.25], ["F", "12i", 0.0608, 0.4011, 0.6328]], "relaxed_in": "r²SCAN+U (U = 2.7 eV on Mo)", "starting_structure": "a calculated one from the Alexandria database"}, "values": {"band_gap_eV": 4.07, "gap_type": "between opposite spins", "valence_top_at": "Γ", "conduction_bottom_at": "Γ", "least_direct_gap_eV": 4.13, "least_direct_gap_at": "Γ", "sizes_of_the_largest_moments_within_atomic_spheres_μB": {"Mo": 1.75}}, "ground_state": {"method": "r²SCAN+U", "program": "dft", "energy_above_hull_meV_per_atom": 58, "band_gap_eV": 4.07, "magnetic_order": "ferromagnetic", "kind_of_order_is_decided_in_this_method": false}, "notes_on_the_results": {"notes": ["The valence top is in the majority spin, and the conduction bottom in the other.", "The remaining notes are on the crystal's structure and ground state.", "The magnetic order is undecided, since the lowest states are too close to rank with confidence.", "The gap depends on the order: in r²SCAN+U and on the same k-points, another state, with opposed spins and no net moment, has a gap that is 0.08 eV wider."]}, "run_times": {"this_property": ["HSE06 single point with band energies (18 atoms, 18 k-points, bands at 2 k-points, spin-polarised): 37 s on 16 vCPUs (Intel Xeon).", "PBEsol+U single point (18 atoms, 12 k-points, spin-polarised): 7 s on 4 vCPUs (Intel Xeon).", "HSE06 single point (18 atoms, 18 k-points, spin-polarised): 30 s on 16 vCPUs (Intel Xeon).", "Together these used 18 vCPU-minutes."]}}